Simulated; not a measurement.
{"formula": "Sr3Cu2Ga4", "space_group": "C2/m", "property": "surface energy and work function", "of": {"face": "(0 0 1)", "termination": "Ga, with Sr at 0.46 Å beneath it as cut"}, "method": {"name": "r²SCAN on a slab", "program": "dft", "known_error": "In our r²SCAN tests on four faces of Fe and Ni, work functions were 0.25 to 1.0 eV too low, and Fe's mean surface energy matched measurement; other magnets' are untested."}, "notes": ["The slab was started in the crystal's magnetic order, and no other was tried at the face.", "The surface stress is rough: in our test on one face of a metal, it went from 0.8 to 1.9 N/m with the mesh and the thickness.", "The cut breaks 15.8 Sr–Ga (3.38 Å), 7.9 Sr–Cu (3.39 Å) and 4.0 Ga–Ga (2.55 Å) bonds per nm², for the two new faces together.", "The slab is bare and stoichiometric. A learned potential (PET-OMat) chose its cut and starting positions, from which r²SCAN relaxed it. A reconstruction may have been missed, and no other thickness was tried."], "caution": "The crystal's structure or ground state is in some doubt; see the notes after the results.", "values": {"surface_energy_J_per_m2": 0.77, "work_function_eV": 3.34, "tensile_surface_stress_averaged_over_directions_N_per_m": 0.4, "outer_atoms_move_out_from_slab_middle_A": {"Ga": -0.19}}, "structure": {"cell": {"a": 11.779, "b": 4.293, "c": 8.832, "beta": 99.16}, "sites": [["Sr", "2a", 0, 0, 0], ["Sr", "4i", 0.3307, 0, 0.3341], ["Cu", "4i", 0.3888, 0, 0.7225], ["Ga", "4i", 0.0557, 0, 0.3875], ["Ga", "4i", 0.2787, 0, 0.9413]], "relaxed_in": "r²SCAN", "starting_structure": "a calculated one from the Alexandria database", "slab": {"atoms": 18, "thickness_A": 17.4, "surface_cell": {"a": 4.29, "b": 6.27, "gamma": 110.0}}}, "ground_state": {"method": "r²SCAN", "program": "dft", "energy_above_hull_meV_per_atom": 51, "magnetic_order": "antiferromagnetic"}, "notes_on_the_results": {"notes": ["Another cut of this face gives 0.72 J/m², as the mean of its two sides.", "The remaining notes are on the crystal's structure and ground state.", "Only some starts reach its moments, and DFT often gives such a metal moments that the real one lacks, so this one's may not be real."]}, "run_times": {"this_property": ["The learned potential PET-OMat, first guess at the structure, which DFT may not use (9 atoms): 13 s on 4 vCPUs (AMD EPYC).", "The learned potential PET-OMat, screening and relaxations of candidate slabs, 3 runs (at most 96 atoms): from 43 s (1 face) to 5.4 min (15 faces) on 16 vCPUs (AMD EPYC), summing to 6.9 min.", "r²SCAN relaxation in a fixed cell, 7 runs (spin-polarised, cell with vacuum): from 2.6 min (18 atoms, 81 k-points, 4 steps) to 13 min (36 atoms, 18 k-points, 9 steps) on 16 vCPUs (Intel Xeon), summing to 40 min.", "r²SCAN single point, 12 runs: from 63 s (9 atoms, 1,092 k-points) to 16 min (36 atoms, 39 k-points, spin-polarised, cell with vacuum) on 16 vCPUs, summing to 76 min.", "Together these used 33 vCPU-hours.", "These runs were for 6 cuts of its faces together."]}}